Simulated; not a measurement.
{"formula": "Ba4Sb4Se11", "space_group": "Pnnm", "property": "electric field gradients and quadrupole couplings", "method": {"name": "r²SCAN+rVV10", "program": "dft", "known_error": "In our tests on 74 crystals, 83 quadrupole couplings of various elements lay typically 10% from the measured ones, and within 25% four times in five, though small ones can be far off."}, "notes": ["The gradients are for atoms at rest. Vzz is the tensor's principal value of largest size. A coupling is the size of eQVzz/h, for the isotope's tabulated quadrupole moment Q (Stone, IAEA, INDC(NDS)-0833, 2021). A site's number counts its element's sites in the structure's order.", "Spin–orbit coupling is left out, which can move the gradients at and beside Sb. In our tests it moved some heavy elements' by next to nothing, and Bi's in Bi₂Se₃ by over half.", "The remaining notes are on the crystal's structure and ground state.", "The gap in r²SCAN+rVV10 is typically 20 to 30% too narrow, by our tests."], "values": {"sites": {"Ba1": {"Vzz_1e21_V_per_m2": -2.95, "asymmetry": 0.58, "isotope": "137Ba", "quadrupole_coupling_size_MHz": 16.8, "highest_NQR_line_MHz": 8.87}, "Ba2": {"Vzz_1e21_V_per_m2": 3.89, "asymmetry": 0.39, "isotope": "137Ba", "quadrupole_coupling_size_MHz": 22.2, "highest_NQR_line_MHz": 11.4}, "Sb1": {"Vzz_1e21_V_per_m2": -20.5, "asymmetry": 0.2, "Vzz_axis": "at 61° to its shortest bond (to Se)", "isotope": "121Sb", "quadrupole_coupling_size_MHz": 269, "highest_NQR_line_MHz": 80.1}, "Sb2": {"Vzz_1e21_V_per_m2": -19.2, "asymmetry": 0.31, "Vzz_axis": "at 61° to its shortest bond (to Se)", "isotope": "121Sb", "quadrupole_coupling_size_MHz": 252, "highest_NQR_line_MHz": 74.4}, "Sb3": {"Vzz_1e21_V_per_m2": -26.0, "asymmetry": 0.23, "Vzz_axis": "towards a neighbouring Se", "isotope": "121Sb", "quadrupole_coupling_size_MHz": 342, "highest_NQR_line_MHz": 101}, "Sb4": {"Vzz_1e21_V_per_m2": -17.3, "asymmetry": 0.62, "Vzz_axis": "along a", "isotope": "121Sb", "quadrupole_coupling_size_MHz": 227, "highest_NQR_line_MHz": 64.0}, "Se1": {"Vzz_1e21_V_per_m2": -26.7, "asymmetry": 0.26}, "Se2": {"Vzz_1e21_V_per_m2": 53.0, "asymmetry": 0.11}, "Se3": {"Vzz_1e21_V_per_m2": 29.9, "asymmetry": 0.01}, "Se4": {"Vzz_1e21_V_per_m2": 32.3, "asymmetry": 0.17}, "Se5": {"Vzz_1e21_V_per_m2": 30.5, "asymmetry": 0.08}, "Se6": {"Vzz_1e21_V_per_m2": 30.5, "asymmetry": 0.09}, "Se7": {"Vzz_1e21_V_per_m2": 55.9, "asymmetry": 0.11}, "Se8": {"Vzz_1e21_V_per_m2": 28.1, "asymmetry": 0.54}, "Se9": {"Vzz_1e21_V_per_m2": -31.4, "asymmetry": 0.47}}}, "structure": {"cell": {"a": 8.901, "b": 28.017, "c": 9.232}, "sites": [["Ba", "8h", 0.0693, 0.2089, 0.2479], ["Ba", "8h", 0.1501, 0.5597, 0.2469], ["Sb", "4g", 0.0352, 0.9271, 0], ["Sb", "4g", 0.1365, 0.3388, 0], ["Sb", "4g", 0.3702, 0.8433, 0], ["Sb", "4g", 0.4178, 0.4361, 0], ["Se", "4e", 0, 0, 0.2991], ["Se", "4g", 0.1023, 0.4707, 0], ["Se", "4g", 0.1996, 0.1269, 0], ["Se", "4g", 0.2249, 0.765, 0], ["Se", "4g", 0.294, 0.2616, 0], ["Se", "4g", 0.3485, 0.6184, 0], ["Se", "4g", 0.3953, 0.9733, 0], ["Se", "8h", 0.0401, 0.6757, 0.2209], ["Se", "8h", 0.1795, 0.8838, 0.2052]], "relaxed_in": "r²SCAN+rVV10", "starting_structure": "a calculated one from the Materials Project"}, "ground_state": {"method": "r²SCAN+rVV10", "program": "dft", "energy_above_hull_meV_per_atom": 0, "magnetic_order": "none"}, "notes_on_the_results": {"notes": ["By Löwdin's projections, Sb1's p orbital along the axis of Vzz holds 1.04 electrons, and the two across it 0.80 each on average; Sb2's p orbital along the axis of Vzz holds 1.03 electrons, and the two across it 0.80 each on average; Sb3's p orbital along the axis of Vzz holds 0.93 electrons, and the two across it 0.78 each on average. These counts move charge from anions to cations, so they compare only between sites with like neighbours, and to about 0.03 electron. In our tests such counts followed large changes of a gradient, but not always those of about 10%."]}, "run_times": {"this_property": ["r²SCAN+rVV10 single point with electric field gradients (76 atoms, 18 k-points): 3.0 min on 16 vCPUs (Intel Xeon).", "r²SCAN+rVV10 single point (76 atoms, 18 k-points): 7.0 min on 16 vCPUs (Intel Xeon).", "Together these used 2.6 vCPU-hours."]}}